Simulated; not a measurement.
{"material": "amorphous Hf₀.₉Ba₀.₁O₁.₉ on Si", "family": "amorphous insulators on silicon, germanium and other cubic channels", "design": {"channel": "Si", "host": "Hf", "guest": "Ba", "share": 0.1, "nitrogen": 0}, "what": "one periodic stack of amorphous Hf₀.₉Ba₀.₁O₁.₉ and Si(001), with two interfaces", "formula": "Ba4Hf34O88Si88", "method": "A stack is periodic, with two abrupt interfaces on Si(001), and has no native oxide, interlayer, hydrogen or fixed charge. The insulator has just enough extra anions to take the electrons of the faces' cut bonds. The insulator was melted and quenched between the faces by the learned potential PET-MAD, with every mass set to 25 u, under restraints that keep the channel whole, its back bonds free of anions, the anions apart and the film unpolarised. Then r²SCAN relaxed it for up to about eight steps at one k-point, with the channel's inner planes held, and lined up the two sides by the potentials at their atoms. The insulator's edges are medians over 6 cells of the glass alone, which PET-MAD quenched and r²SCAN relaxed. They are from PBE0 with 1/ε∞ of exact exchange, in one snapshot of PET-MAD's zero-point and 300 K vibrations. The channel's edges are HSE06's at r²SCAN's lattice, with the valence edge raised as spin–orbit coupling raises r²SCAN's. The code is our DFT code, but for the channel's lattice and spin–orbit shift and the glass's ε∞, which are VASP's.", "check_against_measurements": {"summary": "This method failed its check, against internal photoemission from one group on 12 channels and photoemission from seven groups on silicon. Between channels, a change in the insulator's conduction edge over the channel's valence edge was 0.68 eV off (root mean square), where 0.5 was allowed and predicting no change gives 0.70. A change of insulator was 0.69 eV off for electrons, against 0.64, and 0.87 for holes, against 0.92. Without silica, both were about twice as far off as predicting no change. Against internal photoemission, the conduction edges of insulators other than silica lay 0.5 eV too low on silicon, on average, and 0.5 eV too high on germanium. Barriers for holes were 0.7 eV too high on average, and Al₂O₃'s and HfO₂'s on silicon 0.9 to 2.3 eV too high. Nine of the alloy channels weren't compared, SiGe among them. The channel's gap, which the barrier for electrons subtracts, is unchecked, as are the density, the permittivity and the bonds.", "properties": {}}, "caveats": ["The potential feels no long-range field, and it sets where the ions near the interface end up, and so the interface's dipole. Melting eight pairs again in r²SCAN moved their mean barriers by up to 0.7 eV, and the standard errors leave that out.", "A stack has a gap if r²SCAN gives it over 0.3 eV at its one k-point. The others are averaged in, and the mean is unsound if they are the majority.", "By our own rule, a cell is partly crystallised if its cations' strongest Bragg peak is over half a perfect crystal's. Glassy ones have 0.15 to 0.4 of it, and some lie between.", "The hybrid's gaps of these glasses can miss those of real films by about 2 eV either way. Silica's is 9.9 eV against a measured 8.9 (Afanas'ev and Stesmans, 2000)."], "against_photoemission": "This very pair wasn't compared. In the check's HfO₂ on Si, the insulator's conduction edge over the channel's valence edge is 0.65 eV below the median of 3 series of measurements (whose values span 0.1 eV), and the barrier for holes is 1.12 eV above the median of 6 series of measurements (whose values span 0.6 eV). In the check's Hf₀.₉Si₀.₁O₂ on Si, the insulator's conduction edge over the channel's valence edge is 0.25 eV below one group's measured value, and the barrier for holes is 0.63 eV above one group's measured value. This design may miss by another amount.", "this_stack": {"electron_barrier_ev": 1.269, "hole_barrier_ev": 3.669, "r2scan_gap_at_one_k_point_ev": 1.299}, "mean_of_all_stacks": {"electron_barrier_ev": 1.687, "hole_barrier_ev": 3.251, "percent_with_a_gap": 100.0}, "partly_crystallised": false, "strongest_bragg_peak_of_the_cations": 0.188, "mean_atom_of_the_channel_faces": {"bonds_to_insulator_anions": 2.0, "bonds_to_insulator_cations": 0.0, "bonds_along_the_face": 0.0, "share_with_under_four_bonds": 0.0}, "largest_force_left_ev_angstrom": 0.061, "quench_ps": 13.8, "structure_from_learned_potential": {"lattice_angstrom": [[10.88, 0.0, 0.0], [0.0, 10.88, 0.0], [0.0, 0.0, 32.252]], "sites_fractional": [["Si", 0.9793, 0.9736, 0.4223], ["Si", 0.267, 0.2715, 0.4253], ["Si", 0.0286, 0.5292, 0.4199], ["Si", 0.2399, 0.74, 0.4198], ["Si", 0.5319, 0.0301, 0.4197], ["Si", 0.7266, 0.2435, 0.4167], ["Si", 0.475, 0.4797, 0.4227], ["Si", 0.7658, 0.7717, 0.4235], ["Si", 0.1287, 0.3768, 0.3804], ["Si", 0.3751, 0.1297, 0.3818], ["Si", 0.1228, 0.8748, 0.3788], ["Si", 0.3771, 0.6259, 0.3794], ["Si", 0.6144, 0.3787, 0.377], ["Si", 0.8789, 0.128, 0.3815], ["Si", 0.6289, 0.8783, 0.3793], ["Si", 0.8748, 0.6294, 0.3812], ["Si", 0.002, 0.2516, 0.3385], ["Si", 0.2511, 0.0023, 0.3388], ["Si", 0.9993, 0.7495, 0.3368], ["Si", 0.252, 0.5009, 0.3371], ["Si", 0.4954, 0.249, 0.3362], ["Si", 0.7543, 0.0035, 0.3375], ["Si", 0.5022, 0.752, 0.338], ["Si", 0.7504, 0.5022, 0.3384], ["Si", 0.125, 0.125, 0.2952], ["Si", 0.375, 0.375, 0.2952], ["Si", 0.125, 0.625, 0.2952], ["Si", 0.375, 0.875, 0.2952], ["Si", 0.625, 0.125, 0.2952], ["Si", 0.875, 0.375, 0.2952], ["Si", 0.625, 0.625, 0.2952], ["Si", 0.875, 0.875, 0.2952], ["Si", 0.0, 0.0, 0.253], ["Si", 0.25, 0.25, 0.253], ["Si", 0.0, 0.5, 0.253], ["Si", 0.25, 0.75, 0.253], ["Si", 0.5, 0.0, 0.253], ["Si", 0.75, 0.25, 0.253], ["Si", 0.5, 0.5, 0.253], ["Si", 0.75, 0.75, 0.253], ["Si", 0.125, 0.375, 0.2108], ["Si", 0.375, 0.125, 0.2108], ["Si", 0.125, 0.875, 0.2108], ["Si", 0.375, 0.625, 0.2108], ["Si", 0.625, 0.375, 0.2108], ["Si", 0.875, 0.125, 0.2108], ["Si", 0.625, 0.875, 0.2108], ["Si", 0.875, 0.625, 0.2108], ["Si", 0.0, 0.25, 0.1687], ["Si", 0.25, 0.0, 0.1687], ["Si", 0.0, 0.75, 0.1687], ["Si", 0.25, 0.5, 0.1687], ["Si", 0.5, 0.25, 0.1687], ["Si", 0.75, 0.0, 0.1687], ["Si", 0.5, 0.75, 0.1687], ["Si", 0.75, 0.5, 0.1687], ["Si", 0.125, 0.125, 0.1265], ["Si", 0.375, 0.375, 0.1265], ["Si", 0.125, 0.625, 0.1265], ["Si", 0.375, 0.875, 0.1265], ["Si", 0.625, 0.125, 0.1265], ["Si", 0.875, 0.375, 0.1265], ["Si", 0.625, 0.625, 0.1265], ["Si", 0.875, 0.875, 0.1265], ["Si", 0.0014, 0.9961, 0.0835], ["Si", 0.2497, 0.2527, 0.083], ["Si", 0.9968, 0.4994, 0.0827], ["Si", 0.2559, 0.7477, 0.0831], ["Si", 0.4963, 0.0011, 0.0836], ["Si", 0.7549, 0.2477, 0.0838], ["Si", 0.4969, 0.5013, 0.0833], ["Si", 0.755, 0.7466, 0.0833], ["Si", 0.1203, 0.3741, 0.0401], ["Si", 0.3757, 0.1305, 0.0397], ["Si", 0.1332, 0.8747, 0.0417], ["Si", 0.373, 0.6215, 0.0372], ["Si", 0.6292, 0.378, 0.044], ["Si", 0.8755, 0.1167, 0.0401], ["Si", 0.6232, 0.8706, 0.0439], ["Si", 0.8769, 0.6225, 0.0372], ["Si", 0.0178, 0.2237, 0.9987], ["Si", 0.2327, 0.0223, 0.9983], ["Si", 0.0298, 0.7328, 0.9992], ["Si", 0.2227, 0.5145, 0.9955], ["Si", 0.5286, 0.2375, 0.0009], ["Si", 0.7215, 0.0133, 0.0004], ["Si", 0.5257, 0.7304, 0.9986], ["Si", 0.7248, 0.5133, 0.9964], ["Hf", 0.7994, 0.7714, 0.7651], ["O", 0.7684, 0.5277, 0.5306], ["Hf", 0.7649, 0.0934, 0.8503], ["O", 0.354, 0.2267, 0.8757], ["O", 0.9992, 0.4455, 0.5563], ["O", 0.2324, 0.9843, 0.5237], ["Hf", 0.393, 0.8958, 0.5073], ["Hf", 0.7966, 0.2879, 0.6702], ["O", 0.3741, 0.7656, 0.6972], ["O", 0.6045, 0.9828, 0.8665], ["O", 0.9616, 0.2655, 0.9542], ["O", 0.4642, 0.2353, 0.6187], ["O", 0.3053, 0.5229, 0.8511], ["O", 0.424, 0.5966, 0.6328], ["O", 0.4177, 0.1968, 0.7187], ["Hf", 0.008, 0.8453, 0.7142], ["O", 0.1334, 0.8398, 0.8811], ["O", 0.3037, 0.7909, 0.4615], ["Hf", 0.5139, 0.0385, 0.6112], ["O", 0.6764, 0.4951, 0.8626], ["O", 0.7717, 0.7535, 0.9082], ["Hf", 0.0088, 0.2448, 0.8954], ["O", 0.1267, 0.7241, 0.6843], ["O", 0.4112, 0.7158, 0.8041], ["O", 0.7247, 0.8234, 0.8199], ["O", 0.8691, 0.2453, 0.8564], ["O", 0.3307, 0.407, 0.6572], ["Hf", 0.8232, 0.4372, 0.5864], ["Hf", 0.6243, 0.3685, 0.9122], ["Hf", 0.1197, 0.3762, 0.6016], ["O", 0.4917, 0.8501, 0.6249], ["Ba", 0.176, 0.57, 0.5142], ["O", 0.6283, 0.2159, 0.875], ["O", 0.5878, 0.609, 0.7021], ["O", 0.0459, 0.0075, 0.4649], ["Hf", 0.2597, 0.8944, 0.6681], ["O", 0.6378, 0.1312, 0.4342], ["O", 0.5027, 0.8025, 0.9546], ["Hf", 0.1545, 0.8792, 0.5696], ["O", 0.1546, 0.9817, 0.6215], ["O", 0.1567, 0.2294, 0.645], ["O", 0.9431, 0.6798, 0.8619], ["Hf", 0.7594, 0.5851, 0.678], ["Hf", 0.7837, 0.9529, 0.6604], ["O", 0.9824, 0.8009, 0.773], ["O", 0.9463, 0.8559, 0.6488], ["O", 0.5183, 0.2406, 0.7961], ["O", 0.515, 0.5528, 0.5628], ["O", 0.863, 0.5935, 0.6239], ["O", 0.3673, 0.038, 0.6538], ["O", 0.1143, 0.3786, 0.8808], ["Hf", 0.4398, 0.4258, 0.6046], ["O", 0.212, 0.2218, 0.4688], ["O", 0.949, 0.2105, 0.4972], ["O", 0.3677, 0.3804, 0.4364], ["O", 0.9894, 0.4798, 0.4657], ["Hf", 0.2918, 0.3918, 0.8953], ["O", 0.734, 0.9585, 0.9536], ["Ba", 0.7409, 0.3723, 0.788], ["O", 0.9832, 0.8091, 0.9593], ["Hf", 0.2385, 0.9802, 0.8946], ["Hf", 0.5341, 0.8562, 0.8161], ["O", 0.1362, 0.6324, 0.4336], ["O", 0.7946, 0.6081, 0.7927], ["O", 0.5337, 0.5076, 0.7911], ["O", 0.8863, 0.1136, 0.6546], ["O", 0.1256, 0.5364, 0.6357], ["Hf", 0.9536, 0.8275, 0.8996], ["O", 0.2656, 0.4466, 0.9535], ["O", 0.2512, 0.7676, 0.6193], ["O", 0.71, 0.7185, 0.4663], ["O", 0.6909, 0.2227, 0.7133], ["O", 0.2836, 0.9738, 0.9538], ["O", 0.7444, 0.4413, 0.9523], ["O", 0.9375, 0.3241, 0.6226], ["O", 0.6261, 0.1261, 0.993], ["O", 0.779, 0.2954, 0.5505], ["O", 0.0448, 0.7339, 0.5697], ["O", 0.8724, 0.6823, 0.7112], ["O", 0.5271, 0.5314, 0.4666], ["Hf", 0.0172, 0.6908, 0.6285], ["O", 0.4855, 0.0063, 0.7869], ["Hf", 0.8755, 0.3726, 0.5006], ["O", 0.6961, 0.4076, 0.6339], ["O", 0.7614, 0.3299, 0.4559], ["Hf", 0.7633, 0.6563, 0.8529], ["Hf", 0.2744, 0.5953, 0.6724], ["O", 0.6072, 0.9848, 0.6887], ["Hf", 0.3363, 0.2213, 0.667], ["O", 0.1125, 0.2181, 0.5662], ["Ba", 0.764, 0.0647, 0.5275], ["Hf", 0.483, 0.5669, 0.8473], ["Hf", 0.4656, 0.6225, 0.7513], ["Hf", 0.5657, 0.1318, 0.7486], ["O", 0.5905, 0.7896, 0.753], ["O", 0.3105, 0.5526, 0.7303], ["O", 0.7085, 0.7728, 0.6564], ["O", 0.833, 0.4306, 0.704], ["Hf", 0.4295, 0.7214, 0.5861], ["O", 0.6254, 0.623, 0.9856], ["O", 0.1175, 0.1074, 0.8864], ["O", 0.695, 0.0266, 0.6077], ["O", 0.1462, 0.9614, 0.7092], ["O", 0.474, 0.4616, 0.8992], ["O", 0.3767, 0.9656, 0.8553], ["O", 0.1262, 0.1241, 0.9864], ["Ba", 0.1446, 0.6746, 0.8196], ["Hf", 0.6201, 0.6185, 0.5096], ["O", 0.8666, 0.8792, 0.4354], ["O", 0.2963, 0.7646, 0.5445], ["Hf", 0.6294, 0.8605, 0.9157], ["O", 0.7233, 0.1025, 0.7926], ["O", 0.4683, 0.0059, 0.5548], ["Hf", 0.477, 0.1344, 0.844], ["O", 0.0058, 0.0092, 0.5599], ["O", 0.2853, 0.4231, 0.5736], ["O", 0.4874, 0.978, 0.4639], ["O", 0.5117, 0.2965, 0.9553], ["O", 0.1257, 0.6252, 0.9829], ["Hf", 0.556, 0.8097, 0.687], ["O", 0.8354, 0.9208, 0.7205], ["Hf", 0.0321, 0.1164, 0.6136], ["O", 0.8835, 0.9781, 0.8757], ["O", 0.5635, 0.7259, 0.8674], ["O", 0.53, 0.772, 0.5313], ["Hf", 0.1063, 0.1248, 0.5087]]}, "structure_after_r2scan": {"lattice_angstrom": [[10.88, 0.0, 0.0], [0.0, 10.88, 0.0], [0.0, 0.0, 32.252]], "sites_fractional": [["Si", 0.9774, 0.9733, 0.4232], ["Si", 0.2684, 0.2735, 0.4246], ["Si", 0.0273, 0.5282, 0.4196], ["Si", 0.238, 0.7382, 0.4197], ["Si", 0.5297, 0.0286, 0.4199], ["Si", 0.7239, 0.2394, 0.4171], ["Si", 0.4746, 0.479, 0.4228], ["Si", 0.7666, 0.7719, 0.424], ["Si", 0.1276, 0.3763, 0.3805], ["Si", 0.3751, 0.13, 0.382], ["Si", 0.122, 0.8759, 0.3798], ["Si", 0.3776, 0.6261, 0.3799], ["Si", 0.6145, 0.3776, 0.3777], ["Si", 0.8779, 0.1271, 0.3822], ["Si", 0.6277, 0.877, 0.3802], ["Si", 0.8739, 0.6293, 0.3815], ["Si", 0.0011, 0.2505, 0.3385], ["Si", 0.2506, 0.0021, 0.3388], ["Si", 0.9995, 0.7496, 0.3371], ["Si", 0.2519, 0.5007, 0.3372], ["Si", 0.4956, 0.2491, 0.3362], ["Si", 0.7534, 0.0023, 0.3378], ["Si", 0.5023, 0.7516, 0.3379], ["Si", 0.7498, 0.5016, 0.3384], ["Si", 0.125, 0.125, 0.2952], ["Si", 0.375, 0.375, 0.2952], ["Si", 0.125, 0.625, 0.2952], ["Si", 0.375, 0.875, 0.2952], ["Si", 0.625, 0.125, 0.2952], ["Si", 0.875, 0.375, 0.2952], ["Si", 0.625, 0.625, 0.2952], ["Si", 0.875, 0.875, 0.2952], ["Si", 0.0, 0.0, 0.253], ["Si", 0.25, 0.25, 0.253], ["Si", 0.0, 0.5, 0.253], ["Si", 0.25, 0.75, 0.253], ["Si", 0.5, 0.0, 0.253], ["Si", 0.75, 0.25, 0.253], ["Si", 0.5, 0.5, 0.253], ["Si", 0.75, 0.75, 0.253], ["Si", 0.125, 0.375, 0.2108], ["Si", 0.375, 0.125, 0.2108], ["Si", 0.125, 0.875, 0.2108], ["Si", 0.375, 0.625, 0.2108], ["Si", 0.625, 0.375, 0.2108], ["Si", 0.875, 0.125, 0.2108], ["Si", 0.625, 0.875, 0.2108], ["Si", 0.875, 0.625, 0.2108], ["Si", 0.0, 0.25, 0.1687], ["Si", 0.25, 0.0, 0.1687], ["Si", 0.0, 0.75, 0.1687], ["Si", 0.25, 0.5, 0.1687], ["Si", 0.5, 0.25, 0.1687], ["Si", 0.75, 0.0, 0.1687], ["Si", 0.5, 0.75, 0.1687], ["Si", 0.75, 0.5, 0.1687], ["Si", 0.125, 0.125, 0.1265], ["Si", 0.375, 0.375, 0.1265], ["Si", 0.125, 0.625, 0.1265], ["Si", 0.375, 0.875, 0.1265], ["Si", 0.625, 0.125, 0.1265], ["Si", 0.875, 0.375, 0.1265], ["Si", 0.625, 0.625, 0.1265], ["Si", 0.875, 0.875, 0.1265], ["Si", 0.0009, 0.9968, 0.0842], ["Si", 0.2494, 0.2519, 0.0834], ["Si", 0.997, 0.4988, 0.0833], ["Si", 0.2553, 0.7476, 0.084], ["Si", 0.4966, 0.0012, 0.0843], ["Si", 0.7541, 0.2478, 0.0842], ["Si", 0.4964, 0.502, 0.084], ["Si", 0.7548, 0.7461, 0.0839], ["Si", 0.1193, 0.3725, 0.0408], ["Si", 0.3748, 0.1287, 0.0404], ["Si", 0.1312, 0.8734, 0.0431], ["Si", 0.3722, 0.6219, 0.0382], ["Si", 0.6264, 0.3768, 0.0451], ["Si", 0.8748, 0.1172, 0.0407], ["Si", 0.6232, 0.8706, 0.0452], ["Si", 0.8755, 0.6211, 0.0381], ["Si", 0.0181, 0.2215, 0.9996], ["Si", 0.2317, 0.0188, 0.0004], ["Si", 0.0287, 0.7311, 0.0013], ["Si", 0.2223, 0.514, 0.9979], ["Si", 0.5264, 0.2367, 0.0023], ["Si", 0.7204, 0.0137, 0.0024], ["Si", 0.5253, 0.7309, 0.0007], ["Si", 0.7223, 0.512, 0.9987], ["Hf", 0.7968, 0.7699, 0.7661], ["O", 0.7691, 0.5246, 0.5316], ["Hf", 0.7706, 0.0915, 0.8509], ["O", 0.3641, 0.2332, 0.8756], ["O", 0.0035, 0.4478, 0.5581], ["O", 0.2309, 0.9835, 0.5244], ["Hf", 0.3894, 0.8919, 0.507], ["Hf", 0.7993, 0.2848, 0.6704], ["O", 0.3744, 0.7645, 0.6979], ["O", 0.6094, 0.9846, 0.8678], ["O", 0.9647, 0.2601, 0.9541], ["O", 0.4675, 0.2326, 0.6193], ["O", 0.3046, 0.5263, 0.8545], ["O", 0.4252, 0.5976, 0.6335], ["O", 0.4187, 0.1925, 0.7193], ["Hf", 0.008, 0.8399, 0.7156], ["O", 0.1343, 0.8342, 0.8825], ["O", 0.2979, 0.7842, 0.4633], ["Hf", 0.5149, 0.0344, 0.6116], ["O", 0.6756, 0.4957, 0.8646], ["O", 0.7715, 0.7572, 0.9093], ["Hf", 0.0142, 0.2376, 0.8957], ["O", 0.1264, 0.7181, 0.6868], ["O", 0.4105, 0.716, 0.8056], ["O", 0.7245, 0.8226, 0.8212], ["O", 0.8768, 0.2422, 0.8557], ["O", 0.3397, 0.4059, 0.659], ["Hf", 0.8274, 0.4353, 0.5864], ["Hf", 0.623, 0.3679, 0.9138], ["Hf", 0.1236, 0.3748, 0.6011], ["O", 0.4927, 0.8455, 0.6251], ["Ba", 0.1751, 0.5736, 0.5131], ["O", 0.6352, 0.2171, 0.8752], ["O", 0.5907, 0.6058, 0.7042], ["O", 0.0418, 0.0082, 0.4665], ["Hf", 0.2579, 0.8931, 0.669], ["O", 0.6364, 0.1276, 0.436], ["O", 0.5034, 0.8029, 0.9564], ["Hf", 0.1512, 0.881, 0.5704], ["O", 0.1533, 0.9816, 0.6228], ["O", 0.1615, 0.2293, 0.6452], ["O", 0.9428, 0.6758, 0.8646], ["Hf", 0.7615, 0.5796, 0.6787], ["Hf", 0.7854, 0.9477, 0.6607], ["O", 0.9801, 0.7999, 0.7748], ["O", 0.9472, 0.8478, 0.6506], ["O", 0.5247, 0.2416, 0.796], ["O", 0.52, 0.5521, 0.5644], ["O", 0.8697, 0.5887, 0.6257], ["O", 0.3687, 0.0342, 0.655], ["O", 0.1179, 0.3736, 0.8827], ["Hf", 0.4437, 0.4252, 0.6057], ["O", 0.2148, 0.2222, 0.4686], ["O", 0.9533, 0.2142, 0.4987], ["O", 0.3665, 0.3825, 0.438], ["O", 0.9888, 0.4796, 0.4661], ["Hf", 0.2945, 0.3926, 0.8978], ["O", 0.7336, 0.9594, 0.9553], ["Ba", 0.7427, 0.3705, 0.7898], ["O", 0.9831, 0.8078, 0.9611], ["Hf", 0.2427, 0.9709, 0.8963], ["Hf", 0.533, 0.8567, 0.8176], ["O", 0.134, 0.6314, 0.4339], ["O", 0.7957, 0.6072, 0.7948], ["O", 0.5321, 0.508, 0.7932], ["O", 0.8888, 0.1083, 0.6563], ["O", 0.1292, 0.5307, 0.6378], ["Hf", 0.9544, 0.8254, 0.9017], ["O", 0.2664, 0.4459, 0.9559], ["O", 0.2449, 0.7641, 0.6214], ["O", 0.7127, 0.7165, 0.4672], ["O", 0.6921, 0.2193, 0.7132], ["O", 0.2818, 0.968, 0.9558], ["O", 0.7407, 0.4401, 0.9542], ["O", 0.941, 0.3178, 0.623], ["O", 0.6253, 0.1265, 0.9948], ["O", 0.7839, 0.2922, 0.5517], ["O", 0.0424, 0.7354, 0.5706], ["O", 0.869, 0.6761, 0.7137], ["O", 0.5275, 0.5298, 0.4672], ["Hf", 0.0236, 0.6868, 0.6292], ["O", 0.4872, 0.0078, 0.7885], ["Hf", 0.8733, 0.3732, 0.4999], ["O", 0.7003, 0.4068, 0.6348], ["O", 0.758, 0.3227, 0.4575], ["Hf", 0.7635, 0.6564, 0.8546], ["Hf", 0.2769, 0.5933, 0.6735], ["O", 0.6089, 0.9778, 0.6888], ["Hf", 0.3403, 0.2195, 0.6671], ["O", 0.1188, 0.2172, 0.5662], ["Ba", 0.7721, 0.0625, 0.5254], ["Hf", 0.4823, 0.5686, 0.8495], ["Hf", 0.4661, 0.6225, 0.753], ["Hf", 0.5672, 0.1307, 0.7491], ["O", 0.5895, 0.7887, 0.7541], ["O", 0.3118, 0.5518, 0.7316], ["O", 0.7102, 0.7661, 0.6564], ["O", 0.8363, 0.4252, 0.705], ["Hf", 0.4315, 0.7188, 0.5855], ["O", 0.6244, 0.6229, 0.988], ["O", 0.1297, 0.104, 0.8882], ["O", 0.6961, 0.0213, 0.6081], ["O", 0.1458, 0.9566, 0.7109], ["O", 0.4749, 0.4657, 0.9017], ["O", 0.3839, 0.9631, 0.8579], ["O", 0.1264, 0.1211, 0.9883], ["Ba", 0.1402, 0.6672, 0.8212], ["Hf", 0.6214, 0.6166, 0.5092], ["O", 0.8653, 0.8797, 0.4381], ["O", 0.2938, 0.7645, 0.5466], ["Hf", 0.6287, 0.8627, 0.9174], ["O", 0.7259, 0.1003, 0.7934], ["O", 0.4641, 0.9987, 0.5563], ["Hf", 0.4832, 0.136, 0.8447], ["O", 0.0042, 0.0105, 0.5616], ["O", 0.2891, 0.426, 0.5748], ["O", 0.4815, 0.9766, 0.4641], ["O", 0.5094, 0.2932, 0.9559], ["O", 0.1254, 0.6245, 0.985], ["Hf", 0.5569, 0.8033, 0.6866], ["O", 0.8347, 0.916, 0.7212], ["Hf", 0.0325, 0.1191, 0.614], ["O", 0.8901, 0.9799, 0.8781], ["O", 0.5624, 0.7277, 0.8692], ["O", 0.5272, 0.7677, 0.5306], ["Hf", 0.1107, 0.127, 0.5079]]}, "definitions": "The barrier for holes is the channel's valence edge less the insulator's, and that for electrons is the insulator's conduction edge less the channel's. By our own rule, the glass's valence edge passes over one filled level for every 20 anions, which in oxides usually puts it 0.2 to 0.7 eV under the highest, and with nitrogen can put it further. Its conduction edge passes over up to as many empty levels that are spread over fewer than ten atoms.", "run_times": ["r²SCAN and HSE06 on the channel's crystal in our DFT code (8 atoms): 26 s on 16 vCPUs (Intel Xeon).", "melt, quench and vibrations of the glass with PET-MAD, 6 runs (99 atoms): 970 to 2,578 s each on 4 vCPUs (AMD EPYC, Intel Xeon).", "r²SCAN relaxation of the glass in our DFT code, 6 runs (99 atoms): 268 to 733 s each on 16 vCPUs (Intel Xeon).", "levels of the glass in our DFT code, once with HSE06 and twice with dielectric-dependent PBE0, 6 runs (99 atoms): 452 to 945 s each on 16 vCPUs (AMD EPYC, Intel Xeon).", "melt and quench of the insulator on the channel with PET-MAD, 10 runs (214 atoms): 519 to 1,431 s each on 16 vCPUs (AMD EPYC, Intel Xeon).", "r²SCAN relaxation of the stack in our DFT code, 10 runs (214 atoms): 172 to 521 s each on 16 vCPUs (AMD EPYC, Intel Xeon)."]}